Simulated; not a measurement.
{"step": "SiI3N(C(CH3)(NCH3))(CH3)* → Me-amd* + SiI3*", "abbreviations": {"Me-amd": "N,N'-dimethylacetamidinate, C4H9N2"}, "face": "NiSi₂(111)", "about": "Part of a network of reactions for the thermal atomic layer deposition of NiSi2 on itself. The slab was cut from the crystal at rev-vdW-DF2's lattice (a = 5.437 Å), and is 10.9 Å thick, with its lowest 50% of atoms held and Si outermost. In rev-vdW-DF2 it had the lowest surface energy of 18 endings of 9 low-index faces that aren't polar, each in its smallest cell, at chemical potentials midway between those of the film's equilibria with its two neighbouring solids. In rev-vdW-DF2's tests of this slab with Cl, CO and an adatom, a finer k-mesh than the energies' moved an energy of adsorption by up to 0.02 eV (2.5%), a wider cell (where the site was the same) by 0.009 eV (1.1%), and more held layers by 0.01 eV (1.2%), where the percentages are of those energies' mean size.", "method": "Plane-wave PAW DFT in our DFT code. rev-vdW-DF2 made the structures and vibrations, from starts that learned potentials proposed, and r²SCAN+rVV10, optB88-vdW and RPBE are single points on those structures. optB88-vdW is close kin to rev-vdW-DF2, so their agreement shows little, and RPBE has no dispersion, so it binds large fragments too weakly. A star marks what is adsorbed. Each fragment is alone in its cell on a clean face, where a film that grows is crowded and rough. Energies are electronic, with no zero-point energy unless they say so. The slab is Ni48Si96, with its lowest 72 atoms held, in a cell of 1.54 nm² by 30 Å, with a dipole correction. Its k-mesh is 2×2 shifted for structures and 2×2 shifted for energies, which are extrapolated from a Gaussian smearing of 0.2 eV. Each energy had a search for lower electronic states. rev-vdW-DF2's also tested for a magnet, and the other methods have spin only where it found one. Wavenumbers are with the slab held still, so by the reduced mass the stretch of a bond to one of its atoms is too low, by up to about half where that atom is much the lighter. Reactants and products are each at their lowest found, and apart, from runs that aren't among those timed here. For a metal complex that any cycle doses, a whole silane, H2, O2, O3 and N2O, that is only among the forms in which it lands from the gas. Free molecules and solids were relaxed in rev-vdW-DF2 too, in cells and meshes of their own, and each method has one cutoff for them and the slab. Atoms count as bonded within 1.22 times the sum of their covalent radii plus 0.1 Å, and hollows of different stacking aren't told apart.", "search": "The learned potential PET-MAD began 36 scans and 80 guesses with the bonds half made, and refined the lowest. Another learned potential climbed from 32 copies of the lowest tops. DFT tried 3 of the lowest paths, and a lower one may exist. Moves between sites and conformers are taken to be faster than the step. One calculator jumped between all these structures, which is the likely cause of any warning on its trajectory's energy.", "known_errors": ["Against 15 barriers of small molecules on Ru, Rh, Ir and NiAl, derived from measurements (three are those of functionals that match molecular beams, one of them RPBE), the mean absolute error was 0.41 eV (46% of the mean size) in rev-vdW-DF2, 0.50 (55%) in r²SCAN+rVV10, 0.35 (39%) in optB88-vdW and 0.16 (18%) in RPBE. On average rev-vdW-DF2 put the 7 from the gas 0.56 eV (77%) too low, the 5 splittings on the surface 0.29 eV (31%) too low and the 3 recombinations 0.28 eV (22%) too high. In rev-vdW-DF2, 29 differences between them of over 0.2 eV (0.87 on average) were 58% off, and 86% had the right sign. So rev-vdW-DF2 missed our pass mark (0.2 eV and 25%, with differences under 50% off and 85% right in sign). RPBE met it. Trends between faces are barely tested. No measured case had a halogen, a precursor or a large ligand, or was on Mo or a silicide.", "A random 162 steps were searched again on PET-MAD alone, about three times as hard and from another seed. In rev-vdW-DF2 its top was over 0.1 eV lower (about 14% of a typical barrier) in 24, and that much higher in 11. Only 10 of the lower ones were converged saddles that lead to the products, and those were at most 0.5 eV lower.", "As a test of the program alone, VASP made r²SCAN+rVV10 single points on the same structures for 1099 steps of smaller fragments without spin. Its barriers differed from our DFT code's by a mean 0.004 eV (0.6% of their mean size), and by at most 0.03."], "outcome": "On the lowest proposed path DFT couldn't converge this step's saddle, so the barrier is only an estimate, which may be too high or too low. The top is no stationary point: DFT relaxed it with its reacting coordinates held where PET-MAD's path was highest, and with springs on any other bond within the adsorbate that was about to part. ", "reaction_energy_eV": {"rev-vdW-DF2": -1.51, "r²SCAN+rVV10": -1.62, "optB88-vdW": -1.51, "RPBE": -1.58, "range": "0.11 eV, 7% of their mean size (0.11 eV without RPBE)", "signs": "agree"}, "in_rev-vdW-DF2": {"apart": {"SiI3N(C(CH3)(NCH3))(CH3)*": "N to 1 Si", "Me-amd*": "N to 1 Si (×2)", "SiI3*": "Si to 1 Si"}, "at_the_top": {"bonds_to_the_slab_Å": {"N5–Si(s)": [1.79], "Si16–Si(s)": [2.78], "I18–Si(s)": [2.62]}, "own_bonds_Å": {"C1–N5": 1.47, "N5–C6": 1.42, "C6–C7": 1.51, "C6–N11": 1.29, "N11–C12": 1.44, "Si16–I17": 2.57, "Si16–I18": 3.0, "Si16–I19": 2.61}, "bader_charge_e": -0.99, "bader_charges_e": {"C1": 0.31, "N5": -1.39, "C6": 1.01, "C7": 0.01, "N11": -1.16, "C12": 0.34, "Si16": 0.81, "I17": -0.38, "I18": -0.34, "I19": -0.38}, "work_function_eV": {"clean": 4.74, "with_it": 4.7}, "largest_move_of_a_slab_atom_Å": 0.17, "wavenumbers_cm-1": "80i 6 25 27 35 49 50 55 70 78 84 93 112 133 137 163 173 188 209 247 263 277 305 318 393 468 577 620 805 924 986 1041 1068 1079 1088 1116 1133 1214 1343 1367 1393 1408 1413 1417 1422 1429 1436 1603 2863 2903 2942 2958 2959 2980 2996 3002 3033", "structure_Å": "C1 0.00 0.00 2.58; H2 -1.02 -0.02 2.17; H3 0.42 1.01 2.41; H4 -0.06 -0.18 3.67; N5 0.78 -1.07 1.95; C6 1.96 -1.43 2.65; C7 2.87 -0.31 3.09; H8 3.93 -0.60 2.98; H9 2.69 0.61 2.53; H10 2.72 -0.11 4.16; N11 2.27 -2.64 2.97; C12 1.34 -3.74 2.93; H13 1.79 -4.58 2.37; H14 0.36 -3.49 2.49; H15 1.20 -4.09 3.96; Si16 4.84 -3.29 2.81; I17 4.94 -2.77 5.32; I18 7.33 -1.63 2.58; I19 5.24 -5.85 3.05; Si(s) 0.77 -1.22 0.17; Si(s) 4.15 -3.08 0.12; Si(s) 7.43 -1.21 0.00"}}, "notes": ["SiI3N(C(CH3)(NCH3))(CH3)* is taken as it lands from the gas, with no full bond from its Si to the slab. A form with one may be much lower, and may be the one in which it lands on another face.", "Whatever has over nine atoms other than H is in a wider cell than the rest. Each energy is taken against its own cell's clean slab.", "In RPBE the reactant lies above the free molecule at this structure, so that method's rates here mean little.", "In optB88-vdW the top lies below the reactants or the products, so the barrier is only the rise to the higher of those."], "run_times": ["a search for a fragment's poses with the learned potential PET-MAD (163 atoms): 2,628 s on 16 vCPUs (Intel Xeon).", "a search for a step's saddles with the learned potential PET-MAD (163 atoms): 11,554 s on 16 vCPUs (Intel Xeon).", "rev-vdW-DF2 search for a saddle and its ends in our DFT code, with the learned potential PET-MAD choosing the steps (163 atoms): 13,177 s on 16 vCPUs (AMD EPYC).", "rev-vdW-DF2 relaxation of a slab in our DFT code (144 atoms): 56 s on 16 vCPUs (AMD EPYC).", "rev-vdW-DF2 single point on a slab in our DFT code, with a search for lower electronic states, 3 runs (144 to 163 atoms): 43 to 577 s each on 16 vCPUs (AMD EPYC, Intel Xeon).", "r²SCAN+rVV10 single point on a slab in our DFT code, with a search for lower electronic states, 2 runs (144 to 163 atoms): 229 to 325 s each on 16 vCPUs (AMD EPYC, Intel Xeon).", "optB88-vdW single point on a slab in our DFT code, with a search for lower electronic states, 2 runs (144 to 163 atoms): 49 to 151 s each on 16 vCPUs (AMD EPYC).", "RPBE single point on a slab in our DFT code, with a search for lower electronic states, 2 runs (144 to 163 atoms): 35 to 112 s each on 16 vCPUs (AMD EPYC).", "searches for saddles and their ends with a learned potential, and not DFT (163 atoms): 44 s on one shared H100.", "rev-vdW-DF2 force constants of an adsorbate by finite differences in our DFT code, 4 runs (163 atoms): 1,247 to 2,072 s each on 16 vCPUs (AMD EPYC, Intel Xeon)."]}